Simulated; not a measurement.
{"formula": "LaSc3Al8", "space_group": "R3m", "property": "Bader charges", "method": {"name": "r²SCAN, with Bader's analysis of the density", "program": "our DFT code", "known_error": "In our tests on over 100 crystals, our DFT code's and VASP's mean charges of an element differed by 0.01 e in the median, and by about 0.3 e at most, in perchlorates, where our DFT code's match a calculation with all the electrons."}, "notes": ["Sites are numbered by element in the order of the structure's list, and are given only where an element's atoms differ by 0.05 e or more.", "A Bader charge is not an oxidation state: in a salt it's usually smaller, and in an alloy it also counts how the atoms share the space.", "Our own script averages the atoms' charges, and gives any maximum of the density on a bond between two like atoms of a non-metal or metalloid to those atoms.", "Electrons between the atoms, as in an electride, count as an atom's unless the density has a maximum there."], "values": {"mean_charges_e": {"La": 0.99, "Sc": 1.37, "Al": -0.64}, "charges_of_unlike_sites_e": {"Al1": -0.68, "Al2": -0.71, "Al3": -0.59, "Al4": -0.65}, "mean_basin_volumes_Å3": {"La": 22.8, "Sc": 13.3, "Al": 21.0}}, "structure": {"cell": {"a": 5.44, "c": 26.954}, "sites": [["La", "3a", 0, 0, 0], ["Sc", "3a", 0, 0, 0.1265], ["Sc", "3a", 0, 0, 0.501], ["Sc", "3a", 0, 0, 0.6218], ["Al", "3a", 0, 0, 0.3119], ["Al", "3a", 0, 0, 0.8134], ["Al", "9b", 0.1655, 0.8345, 0.3999], ["Al", "9b", 0.168, 0.832, 0.8933]], "relaxed_in": "r²SCAN", "starting_structure": "a calculated one from the Alexandria database"}, "ground_state": {"method": "r²SCAN", "program": "our DFT code", "energy_above_hull_meV_per_atom": 39, "magnetic_order": "none"}, "run_times": {"this_property": ["Our DFT code, r²SCAN single point with Bader charges (12 atoms, 500 k-points): 26 s on 4 vCPUs (AMD EPYC)."]}}